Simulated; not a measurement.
{"formula": "LaSeF", "space_group": "P6_3/mmc", "property": "Raman spectrum", "method": {"name": "harmonic modes at Γ, from force constants, Born charges and Raman tensors by perturbation theory in r²SCAN, with Placzek's formula for a powder's areas at 532 nm and 300 K, off resonance", "program": "The DFT code, with our own scripts for the modes, their symmetries and their areas", "known_error": "In our tests on 40 insulators, half of 110 measured Raman lines were met within 1.4%, and nine in ten within 7%; the line of largest area was the one that is measured strongest in 8 of 10 crystals (whose spectra we took from memory), and no efficiency was set against a measured one."}, "notes": ["Strongest means of largest area. Widths aren't calculated, and a narrow line may stand taller.", "Only a few kinds of bond are examined in naming a mode's motion, so it may also stretch others.", "The remaining notes are on the crystal's structure and ground state.", "The gap in r²SCAN is typically 20 to 30% too narrow, by our tests."], "caution": "Some of these results are doubtful; see the notes after them.", "structure": {"cell": {"a": 4.223, "c": 8.247}, "sites": [["La", "2c", "1/3", "2/3", 0.25], ["Se", "2a", 0, 0, 0], ["F", "2d", "1/3", "2/3", 0.75]], "relaxed_in": "r²SCAN", "starting_structure": "a calculated one from the Materials Project"}, "values": {"lines_allowed_by_symmetry": 2, "strongest_line_cm-1": 78, "strongest_line_percent_of_area": 94, "strongest_line_efficiency_1e-9_per_cm_per_sr": 560, "total_efficiency_1e-9_per_cm_per_sr": 600, "lines": [{"frequency_cm-1": 78, "symmetry": "E2g", "area_percent_of_strongest": 100, "kinetic_energy_and_motion": "La 94%"}, {"frequency_cm-1": 300, "symmetry": "E2g", "area_percent_of_strongest": 6, "kinetic_energy_and_motion": "F 94%; stretches La–F"}], "optical_modes_by_where_symmetry_allows_them": {"Raman": "2E2g", "infrared": "2A2u + 2E1u", "neither Raman nor infrared": "2B1g + B2u + E2u"}, "mean_electronic_permittivity": 5.78}, "ground_state": {"method": "r²SCAN", "program": "dft", "energy_above_hull_meV_per_atom": 0, "magnetic_order": "none"}, "notes_on_the_results": {"notes": ["With a least direct gap of only 2.14 eV in r²SCAN, the Raman strengths are rough, and in our test a gap of 1.2 eV gave ZnO the wrong strongest line. They grow fast as a gap narrows, so any error in the gap shows in them, and a laser of 2.33 eV that is near the real gap, or above it, gives other strengths, by resonance.", "A separate calculation of its harmonic spectrum, by frozen waves, found no imaginary mode at its own wavevectors.", "The remaining notes are on the crystal's structure and ground state.", "Only estimates put some other structures of this formula higher, so one may still be lower. They rest partly on a stored DFT result in the DFT code's r²SCAN+D4, shifted by a fit to the scale of the DFT code's r²SCAN, and partly on structures that a learned potential relaxed, and DFT didn't."]}, "run_times": {"this_property": ["r²SCAN DFPT Γ-point phonons, permittivity and Born charges with their ground state (6 atoms, 196 k-points, further k-points of its own for the field's response): 24 s on 16 vCPUs (AMD EPYC).", "r²SCAN DFPT Raman tensors and χ⁽²⁾ with their ground state (6 atoms, 108 k-points, 196-point k-mesh for the density and further k-points of its own for the field's response): 41 s on 16 vCPUs (AMD EPYC).", "Together these used 17 vCPU-minutes."]}}